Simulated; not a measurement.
{"formula": "Sn3Se", "space_group": "Pmm2", "property": "Mössbauer parameters", "of": {"nucleus": "119Sn"}, "method": {"name": "r²SCAN+rVV10", "program": "dft", "known_error": "In our tests its isomer shifts missed 27 measured ones by 0.12 mm/s on average, and its splittings were typically a quarter off, and too large for tin(II)."}, "notes": ["The parameters are for atoms at rest. Velocities are for the γ ray of 23.87 keV. The splitting has the sign of eQVzz, for the excited level's tabulated quadrupole moment Q of −132 mb (Stone, IAEA, INDC(NDS)-0833, 2021). A site's number counts its element's sites in the structure's order.", "The isomer shift is against CaSnO₃ or SnO₂, from the density at the nucleus by a straight line that is fitted to the measured shifts of 27 sites. How well it ranks similar crystals hasn't been tested.", "Spin–orbit coupling is left out, which can move the gradients at and beside Sn. In our tests it moved some heavy elements' by next to nothing, and Bi's in Bi₂Se₃ by over half."], "structure": {"cell": {"a": 4.231, "b": 6.03, "c": 4.282}, "sites": [["Sn", "1a", 0, 0, 0], ["Sn", "1b", 0, 0.5, 0.0594], ["Sn", "1c", 0.5, 0, 0.5052], ["Se", "1d", 0.5, 0.5, 0.4963]], "relaxed_in": "r²SCAN+rVV10", "starting_structure": "a calculated one from the Alexandria database"}, "values": {"sites": {"Sn1": {"isomer_shift_mm_per_s": 2.26, "quadrupole_splitting_mm_per_s": null}, "Sn2": {"isomer_shift_mm_per_s": 3.04, "quadrupole_splitting_mm_per_s": 2.16, "Vzz_1e21_V_per_m2": -26.1, "asymmetry": 0.05, "Vzz_axis": "along b (towards a neighbouring Sn)"}, "Sn3": {"isomer_shift_mm_per_s": 2.65, "quadrupole_splitting_mm_per_s": -2.42, "Vzz_1e21_V_per_m2": 29.2, "asymmetry": 0.01, "Vzz_axis": "along b (towards a neighbouring Se)"}}, "mean_isomer_shift_mm_per_s": 2.65}, "ground_state": {"method": "r²SCAN+rVV10", "program": "dft", "energy_above_hull_meV_per_atom": 75, "magnetic_order": "none"}, "notes_on_the_results": {"notes": ["At Sn1 the calculation gives a quadrupole splitting of −0.04 mm/s, from Vzz = +0.43 along a and η = 0.52 (a coarser mesh of k-points changes it by 0.05 mm/s), with Vzz in 10²¹ V/m². The mesh changes the quadrupole splitting by more than its size, so it isn't given as a value.", "By Löwdin's projections, Sn1's valence shell holds 1.46 s and 2.60 p electrons, of which the p orbital along the axis of Vzz holds 0.86 electrons, and the two across it 0.87 each on average; Sn2's valence shell holds 1.70 s and 2.01 p electrons, of which the p orbital along the axis of Vzz holds 0.86 electrons, and the two across it 0.58 each on average; Sn3's valence shell holds 1.57 s and 2.27 p electrons, of which the p orbital along the axis of Vzz holds 0.56 electrons, and the two across it 0.85 each on average. These counts move charge from anions to cations, so they compare only between sites with like neighbours, and to about 0.03 electron. In our tests such counts followed large changes of a gradient, but not always those of about 10%. In a few test crystals an s electron was worth about +3.6 mm/s of shift, and a p electron −0.4."]}, "run_times": {"this_property": ["r²SCAN+rVV10 single point with electric field gradients, 2 runs (4 atoms): 22 s (3,528 k-points) and 43 s (8,788 k-points) on 16 vCPUs (AMD EPYC).", "r²SCAN+rVV10 single point (4 atoms, 1,936 k-points): 16 s on 16 vCPUs (AMD EPYC).", "Together these used 22 vCPU-minutes."]}}